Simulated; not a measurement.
{"formula": "NaAgZn2Cl6", "space_group": "C2/c", "property": "band gap", "method": {"name": "HSE06, without phonons or spin–orbit coupling, but for the values that name the coupling", "program": "dft"}, "notes": ["Coordinates of k are in the reciprocal axes of the conventional cell."], "values": {"band_gap_eV": 4.16, "gap_type": "indirect", "valence_top_at": "zone-boundary point k = (1, 0, 0)", "conduction_bottom_at": "Γ", "least_direct_gap_eV": 4.26, "least_direct_gap_at": "Γ", "band_gap_with_spin_orbit_eV": 4.14}, "structure": {"cell": {"a": 12.634, "b": 11.532, "c": 6.614, "beta": 101.06}, "sites": [["Na", "4e", 0, 0.2293, 0.25], ["Ag", "4e", 0, 0.5989, 0.25], ["Zn", "8f", 0.2, 0.0891, 0.789], ["Cl", "8f", 0.1194, 0.4155, 0.1382], ["Cl", "8f", 0.1326, 0.2483, 0.624], ["Cl", "8f", 0.1341, 0.0708, 0.0917]], "relaxed_in": "r²SCAN+rVV10", "starting_structure": "a calculated one from the Alexandria database"}, "ground_state": {"method": "r²SCAN+rVV10", "program": "dft", "energy_above_hull_meV_per_atom": 12, "band_gap_eV": 3.09, "magnetic_order": "none"}, "notes_on_the_results": {"notes": ["The gap with spin–orbit coupling is HSE06's, less the 0.02 eV that the coupling takes from the gap in r²SCAN on this structure."], "on_the_method": {"known_error": "In our tests on ten ionic halides to which it gave 4 to 6 eV, HSE06 was 1.1 to 2.6 eV narrower than the measured band gap."}}, "run_times": {"this_property": ["HSE06 single point with band energies (20 atoms, 12 k-points, bands at 4 k-points): 33 s on 16 vCPUs (Intel Xeon).", "r²SCAN single point (20 atoms, 24 k-points): 13 s on 4 vCPUs (Intel Xeon).", "r²SCAN single point (20 atoms, 90 k-points): 15 s on 16 vCPUs (Intel Xeon).", "r²SCAN single point with band energies (20 atoms, 24 k-points, bands at 68 k-points): 27 s on 16 vCPUs (Intel Xeon).", "r²SCAN single point with band energies (20 atoms, 24 k-points, bands at 10 k-points): 18 s on 4 vCPUs (Intel Xeon).", "r²SCAN+SOC single point with band energies (20 atoms, 24 k-points, with a search for the band edges over many further k-points): 35 s on 16 vCPUs (Intel Xeon).", "Together these used 31 vCPU-minutes.", "Of these, the runs added for a study of the band edges with spin–orbit coupling (methods run: r²SCAN, r²SCAN+SOC) used 23 vCPU-minutes.", "A calculation may also rest on runs that weren't added for it."]}}